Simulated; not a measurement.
{"formula": "BaCaTi2O6", "space_group": "Amm2", "property": "spin–orbit splittings at the band edges", "method": {"name": "r²SCAN with spin–orbit coupling", "program": "dft", "known_error": "In our tests on 11 semiconductors with no atom heavier than tellurium, r²SCAN's split-off energies were typically 5% under the measured ones (in Carrier and Wei, arXiv:cond-mat/0403409), while its gaps are usually too narrow, and its spin splittings have had only one test against measurement (Sakano et al., arXiv:1205.3005)."}, "notes": ["The bands, and so the gap, were made self-consistent with spin–orbit coupling, with no atom moved.", "Coordinates of k are in the reciprocal axes of the conventional cell.", "The remaining notes are on the crystal's structure and ground state.", "The gap in r²SCAN is typically 20 to 30% too narrow, by our tests."], "structure": {"cell": {"a": 3.828, "b": 7.652, "c": 8.689}, "sites": [["Ba", "2a", 0, 0, 0], ["Ca", "2a", 0, 0, 0.4378], ["Ti", "4e", 0.5, 0.2386, 0.7302], ["O", "2b", 0.5, 0, 0.2481], ["O", "2b", 0.5, 0, 0.7929], ["O", "4d", 0, 0.2444, 0.271], ["O", "4e", 0.5, 0.213, 0.5264]], "relaxed_in": "r²SCAN", "starting_structure": "a calculated one, made by putting other elements into a structure from the Materials Project or the Crystallography Open Database and relaxing it with the learned potential PET-OMat"}, "values": {"r²SCAN_gap_without_the_coupling_eV": 2.51, "r²SCAN_gap_with_the_coupling_eV": 2.51, "valence_top_at": "zone-boundary point k = (0.5, 0, 0)", "conduction_bottom_at": "Γ", "valence_spin_splitting_meV": 0, "valence_spin_splitting_coefficient_α_eV_Å": "under 0.05", "conduction_spin_splitting_meV": 0, "conduction_spin_splitting_coefficient_α_eV_Å": "under 0.05"}, "ground_state": {"method": "r²SCAN", "program": "dft", "energy_above_hull_meV_per_atom": 31, "magnetic_order": "none"}, "notes_on_the_results": {"notes": ["Without the coupling, neither edge is a threefold level that lies clear of the other bands, so no split-off energy is given.", "Spins at the valence edge: the band's two branches lie within 1 meV of each other. Near the zone-boundary point k = (0.5, 0, 0) they have no splitting that is linear in k, or one with a coefficient under 0.05 eV Å.", "Spins at the conduction edge: the band's two branches lie within 1 meV of each other. Near Γ they have no splitting that is linear in k, or one with a coefficient under 0.05 eV Å."]}, "run_times": {"this_property": ["r²SCAN+SOC single point with band energies (10 atoms, 72 k-points, with a search for the band edges over many further k-points): 20 s on 16 vCPUs (AMD EPYC)."]}}